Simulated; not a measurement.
{"formula": "ErPd2Sn", "space_group": "Fm-3m", "property": "Bader charges", "method": {"name": "r²SCAN, with Bader's analysis of the density", "program": "our DFT code", "known_error": "In our tests on ten compounds of lanthanides with 4f in the core, our DFT code's charge on the lanthanide was 0.03 to 0.08 e higher than VASP's, and no other element's differed by more."}, "notes": ["A Bader charge is not an oxidation state: in a salt it's usually smaller, and in an alloy it also counts how the atoms share the space.", "Our own script averages the atoms' charges, and gives any maximum of the density on a bond between two like atoms of a non-metal or metalloid to those atoms.", "Electrons between the atoms, as in an electride, count as an atom's unless the density has a maximum there.", "The values leave out spin–orbit coupling.", "The remaining notes are on the crystal's structure and ground state.", "Er is calculated as trivalent, with its 4f electrons held in the core, so their moment and levels are left out. Its PAW file is pslibrary's, regenerated with an added f projector that was set by agreement with VASP.", "The ground state's values with spin–orbit coupling are our DFT code's without it, plus the changes that VASP finds in r²SCAN, since our DFT code can't add it with our PAW files that hold 4f electrons in the core."], "structure": {"cell": {"a": 6.699}, "sites": [["Er", "4a", 0, 0, 0], ["Pd", "8c", 0.25, 0.25, 0.25], ["Sn", "4b", 0.5, 0.5, 0.5]], "relaxed_in": "r²SCAN", "starting_structure": "a measured one from the Crystallography Open Database"}, "values": {"mean_charges_e": {"Er": 1.64, "Pd": -0.85, "Sn": 0.06}, "mean_basin_volumes_Å3": {"Er": 14.4, "Pd": 20.1, "Sn": 20.6}}, "ground_state": {"method": "r²SCAN", "program": "our DFT code", "energy_above_hull_meV_per_atom": 0, "magnetic_order_without_4f_moments": "none"}, "run_times": {"this_property": ["Our DFT code, r²SCAN single point with Bader charges (4 atoms, 14×14×14 k-mesh): 11 s on 4 vCPUs (AMD EPYC)."]}}